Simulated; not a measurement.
{"formula": "Sr3GaRhO6", "space_group": "R-3c", "property": "electric field gradients and quadrupole couplings", "method": {"name": "r²SCAN", "program": "dft", "known_error": "In our tests on 74 crystals, 83 quadrupole couplings of various elements lay typically 10% from the measured ones, and within 25% four times in five, though small ones can be far off."}, "notes": ["The gradients are for atoms at rest. Vzz is the tensor's principal value of largest size. A coupling is the size of eQVzz/h, for the isotope's tabulated quadrupole moment Q (Stone, IAEA, INDC(NDS)-0833, 2021).", "The remaining notes are on the crystal's structure and ground state.", "In our tests on compounds of Rh, Ir, Pd, Pt or Au with oxygen or a halogen, the gap in r²SCAN was typically 30 to 50% narrower than HSE06's, which may itself be too wide."], "structure": {"cell": {"a": 9.548, "c": 11.073}, "sites": [["Sr", "18e", 0.3707, 0, 0.25], ["Ga", "6a", 0, 0, 0.25], ["Rh", "6b", 0, 0, 0], ["O", "36f", 0.0196, 0.1681, 0.3765]], "relaxed_in": "r²SCAN", "starting_structure": "a guess, made by putting other elements into another crystal's structure, and relaxing or resizing it with learned potentials"}, "values": {"sites": {"Sr": {"Vzz_1e21_V_per_m2": 6.23, "asymmetry": 0.33, "isotope": "87Sr", "quadrupole_coupling_size_MHz": 46.0, "highest_NQR_line_MHz": 7.59}, "Ga": {"Vzz_1e21_V_per_m2": -3.99, "asymmetry": 0.0, "Vzz_axis": "along c", "isotope": "69Ga", "quadrupole_coupling_size_MHz": 16.5, "highest_NQR_line_MHz": 8.24}, "Rh": {"Vzz_1e21_V_per_m2": 2.98, "asymmetry": 0.0}, "O": {"Vzz_1e21_V_per_m2": -6.41, "asymmetry": 0.77, "isotope": "17O", "quadrupole_coupling_size_MHz": 3.97, "highest_NQR_line_MHz": 1.09}}}, "ground_state": {"method": "r²SCAN", "program": "dft", "energy_above_hull_meV_per_atom": 0, "magnetic_order": "none"}, "notes_on_the_results": {"notes": ["By Löwdin's projections, Ga's p orbital along the axis of Vzz holds 0.46 electrons, and the two across it 0.44 each on average. These counts move charge from anions to cations, so they compare only between sites with like neighbours, and to about 0.03 electron. In our tests an imbalance of under 0.2 electron followed the gradient poorly."]}, "run_times": {"this_property": ["r²SCAN single point with electric field gradients (22 atoms, 128 k-points): 15 s on 4 vCPUs (AMD EPYC).", "r²SCAN single point (22 atoms, 128 k-points): 29 s on 4 vCPUs (AMD EPYC).", "Together these used 2.9 vCPU-minutes."]}}